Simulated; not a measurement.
{"formula": "Sr3O2Cl2", "space_group": "C2/m", "property": "effective masses", "method": {"name": "r²SCAN+rVV10 without spin–orbit coupling or phonons, as the bare bands' conductivity masses, averaged over each edge's carriers at 300 K", "program": "The DFT code and BoltzTraP2 26.3.1", "known_error": "We have no test on bands as narrow as its holes', whose masses depend strongly on the functional, and whose real carriers often hop as small polarons, while in our tests the electrons' masses of 12 semiconductors were 8% off HSE06's."}, "notes": ["A carrier's mass is the harmonic mean over directions.", "The distance to the next band is the least at one k-point, among the states within 0.1 eV of the edge.", "Values are capped at 50 mₑ. A heavier mass is only rough, and the interpolation's noise can make it far too light.", "Coordinates of k are in the reciprocal axes of the conventional cell.", "The remaining notes are on the crystal's structure and ground state.", "The gap in r²SCAN+rVV10 is typically 20 to 30% too narrow, by our tests."], "values": {"electron_mass_mₑ": 0.44, "electron_masses_by_direction_mₑ": {"along b": 0.42, "at 17° from a": 0.43, "at 17° from the normal to the ab plane": 0.47}, "electron_density_of_states_mass_mₑ": 0.43, "effective_density_of_conduction_states_at_300_K_per_cm3": 7.2e+18, "conduction_bottom_at": "Γ", "distance_to_the_next_conduction_band_eV": 0.76, "hole_mass_mₑ": 6.9, "hole_masses_by_direction_mₑ": {"along b": 3.3, "at 28° from the normal to the ab plane": 8.2, "at 9° from [10−1]": "over 50"}, "hole_density_of_states_mass_mₑ": 13, "effective_density_of_valence_states_at_300_K_per_cm3": 1.2e+21, "valence_top_at": "zone-boundary point k = (0.5, 0.5, 0)", "distance_to_the_next_valence_band_eV": 0.35}, "structure": {"cell": {"a": 13.772, "b": 4.013, "c": 6.976, "beta": 118.65}, "sites": [["Sr", "2a", 0, 0, 0], ["Sr", "4i", 0.2211, 0, 0.6755], ["O", "4i", 0.1788, 0, 0.304], ["Cl", "4i", 0.4071, 0, 0.1833]], "relaxed_in": "r²SCAN+rVV10", "starting_structure": "a calculated one from the Alexandria database"}, "ground_state": {"method": "r²SCAN+rVV10", "program": "dft", "energy_above_hull_meV_per_atom": 88, "magnetic_order": "none"}, "notes_on_the_results": {"notes": ["Holes, whose edge lies at the zone-boundary point k = (0.5, 0.5, 0): 3.27 mₑ along b, 8.17 at 28° from the normal to the ab plane and 200 at 9° from [10−1], with a harmonic mean of 6.93. Their density-of-states mass, with all bands and valleys, is 12.9 mₑ. At the edge's own wavevector, the next band lies 0.42 eV lower. Among the states within 0.1 eV of the edge, that vertical distance falls to about 0.35 eV."]}, "run_times": {"this_property": ["r²SCAN+rVV10 single point with band energies (7 atoms, 60 k-points, bands at 88 k-points): 8 s on 4 vCPUs (AMD EPYC).", "r²SCAN+rVV10 single point with band energies, 4 runs (7 atoms, 60 k-points): from 4 s (bands at 126 k-points) to 9 s (bands at 320 k-points) on 16 vCPUs (Intel Xeon), summing to 29 s.", "BoltzTraP2, band interpolation and Boltzmann transport (7 atoms, 3 bands, 478 irreducible k-points): 6 s on 4 vCPUs (AMD EPYC).", "Together these used 8.7 vCPU-minutes."]}}